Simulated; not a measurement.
{"formula": "Ba4SrRu3O12", "space_group": "P6_3mc", "property": "relaxed structure and formation energy", "method": {"name": "r²SCAN", "program": "dft", "known_error": "On oxides and halides in our tests, it missed measured formation enthalpies by 0.07 eV per atom and volumes by 1% on average. Its competing phases and elements may have used any of our builds. Put on one zero, their energies agreed within 0.13 meV per atom in nine of ten, but about one magnetic run in fifty ended in another state."}, "notes": ["A learned potential took the relaxation's first steps, and DFT finished it. No distortion of lower symmetry was looked for, except any that an order of spins or orbitals brings, so the crystal may be unstable against one.", "The hull is built from a list of measured and predicted phases of these elements, in the same method. Most of those were relaxed by a learned potential and then loosely by DFT, which in a few left the potential's cell as it was.", "In our tests the cohesive energies of 22 transition metals missed by 0.4 eV per atom on average, and a compound carries its elements' errors in proportion.", "A label such as Ba1 counts that element's sites, in the structure's order.", "The formation energy is relative to bcc Ba, fcc Sr (ferromagnetic in r²SCAN, unlike the real metal; the moments lower that metal by about 8 meV per Sr atom), hcp Ru and O₂ molecules.", "Our list of phases has no other structure of this formula, so none was compared.", "The calculation leaves out spin–orbit coupling, which is strong on Ru, and can change or remove the moments, and with them the order and any gap.", "r²SCAN can choose the wrong magnetic order, or give one to a crystal that really has none."], "caution": "Some of these results are doubtful; see the notes after them.", "values": {"formation_energy_eV_per_atom": -2.245, "energy_above_hull_meV_per_atom": 5, "cohesive_energy_eV_per_atom": 5.39, "band_gap_eV": 0.65, "gap_is_direct": false, "least_direct_gap_eV": 0.72, "density_g_per_cm3": 6.37, "volume_Å3_per_atom": 14.75, "magnetic_order": "ferrimagnetic", "kind_of_order_is_decided_in_this_method": true, "net_moment_μB_per_formula_unit": 2.0, "dimensions_of_bonding": 3, "is_polar": true, "nearest_neighbours_Å": {"Ru–O": 1.87, "Sr–O": 2.36, "Ba–O": 2.81}, "neighbours": {"Ba1": "12 O (3 at 2.90, 6 at 2.95 and 3 at 3.27 Å) [BaO₁₂ cuboctahedron]", "Ba2 and Ba4": "12 O at 2.84 to 2.95 Å", "Ba3": "12 O (3 at 2.81, 6 at 2.95 and 3 at 3.57 Å) and 3 Ru at 3.49 Å [BaO₁₂ cuboctahedron]", "Sr": "6 O (3 at 2.36 and 3 at 2.37 Å) [SrO₆ octahedron, angles 84 to 96°]", "Ru1 and Ru2": "6 O at 1.88 to 2.07 Å [RuO₆ octahedron, uneven bonds, angles 83 to 95°]", "Ru3": "6 O (3 at 1.87 and 3 at 2.07 Å) [RuO₆ octahedron, uneven bonds]", "O1": "1 Ru at 1.88 Å, 1 Sr at 2.36 Å and 4 Ba (1 at 2.94, 2 at 2.95 and 1 at 3.27 Å)", "O2": "2 Ru at 2.01 and 2.07 Å (78° apart) and 4 Ba (1 at 2.81, 1 at 2.84 and 2 at 2.94 Å)", "O3": "2 Ru at 1.99 and 2.07 Å (177° apart) and 4 Ba (1 at 2.89, 1 at 2.90 and 2 at 2.94 Å)", "O4": "1 Ru at 1.87 Å, 1 Sr at 2.37 Å and 4 Ba (3 at 2.95 and 1 at 3.57 Å)"}, "shortest_distances_of_other_pairs_Å": {"Ru–Ru": 2.57, "Ba–Ru": 3.4, "Ba–Sr": 3.66, "Ba–Ba": 3.98}, "lowest_mixture_of_other_formulas": [{"formula": "Ba3SrRu2O9", "space_group": "C2/c", "share_of_atoms": 0.75, "formation_energy_eV_per_atom": -2.318, "structure_is_from": "the Materials Project"}, {"formula": "BaRuO3", "space_group": "P6_3/mmc", "share_of_atoms": 0.25, "formation_energy_eV_per_atom": -2.047, "structure_is_from": "the Materials Project"}], "energy_above_that_mixture_meV_per_atom": 5}, "structure": {"cell": {"a": 5.878, "c": 19.72}, "sites": [["Ba", "2a", 0, 0, 0], ["Ba", "2b", "1/3", "2/3", 0.1241], ["Ba", "2b", "1/3", "2/3", 0.3439], ["Ba", "2b", "1/3", "2/3", 0.738], ["Sr", "2b", "1/3", "2/3", 0.9311], ["Ru", "2a", 0, 0, 0.1725], ["Ru", "2a", 0, 0, 0.303], ["Ru", "2b", "1/3", "2/3", 0.5594], ["O", "6c", 0.1549, 0.8451, 0.855], ["O", "6c", 0.1555, 0.8445, 0.2352], ["O", "6c", 0.1662, 0.8338, 0.6195], ["O", "6c", 0.486, 0.514, 0.507]], "relaxed_in": "r²SCAN", "before_relaxation": {"source": "a guess, made by putting other elements into another crystal's structure, and relaxing or resizing it with learned potentials", "space_group": "P6_3mc", "cell": {"a": 5.85, "c": 19.553}, "sites": [["Ba", "2a", 0, 0, 0], ["Ba", "2b", "1/3", "2/3", 0.1294], ["Ba", "2b", "1/3", "2/3", 0.3551], ["Ba", "2b", "1/3", "2/3", 0.7479], ["Sr", "2b", "1/3", "2/3", 0.9383], ["Ru", "2a", 0, 0, 0.1792], ["Ru", "2a", 0, 0, 0.3078], ["Ru", "2b", "1/3", "2/3", 0.5696], ["O", "6c", 0.153, 0.847, 0.8633], ["O", "6c", 0.1551, 0.8449, 0.2429], ["O", "6c", 0.167, 0.833, 0.6262], ["O", "6c", 0.4852, 0.5148, 0.5142]]}}, "notes_on_the_results": {"notes": ["Through its 12 O, each Ba shares faces with 6 to 7 Ba, 1 to 3 Sr and 4 to 7 Ru, and corners with 9 to 12 Ba and 0 to 3 Ru. Through its 6 O, Sr shares faces with 8 Ba, and corners with 6 Ru. Through its 6 O, Ru1 shares faces with 7 Ba and 1 Ru, and corners with 3 Ba and 3 Ru (Ru–O–Ru 177°). Through its 6 O, Ru2 shares faces with 7 Ba and 1 Ru, and corners with 3 Ba and 3 Sr. Through its 6 O, Ru3 shares faces with 8 Ba, and corners with 3 Sr and 3 Ru (Ru–O–Ru 177°).", "The relaxed crystal is itself among the listed phases, one built by analogy with a form of NaBa₄Ru₃O₁₂.", "The band gap is indirect, from K to M. Both edges of the gap belong to the minority spin. The least direct gap within one spin lies at a point near k = (0.37, 0.24, 0). Here k is in the reciprocal axes of the conventional cell.", "Without a U, the gap in r²SCAN of a compound with moments on an open d shell can be several times too narrow."]}, "run_times": {"relaxation_and_ground_state": ["The learned potential PET-MAD, first guess at the structure, which DFT may not use (40 atoms): 17 s on 4 vCPUs (AMD EPYC).", "r²SCAN single point, 36 runs: from 17 s (40 atoms, 72 k-points, light settings) to 2.9 min (80 atoms, 48 k-points, spin-polarised) on 16 vCPUs, summing to 32 min.", "r²SCAN relaxation, 10 runs (spin-polarised): from 49 s (40 atoms, 98 k-points, 2 steps) to 7.0 min (80 atoms, 36 k-points, 9 steps) on 16 vCPUs (AMD EPYC), summing to 22 min.", "r²SCAN single point, 10 runs (40 atoms, 72 k-points, spin-polarised, light settings): 51 to 91 s each on 16 vCPUs (AMD EPYC), summing to 11 min.", "r²SCAN single point with band energies, 3 runs (40 atoms, 96 k-points, spin-polarised): from 62 s (bands at 14 k-points) to 1.9 min (bands at 45 k-points) on 16 vCPUs (AMD EPYC), summing to 4.3 min.", "Together these used 18 vCPU-hours."]}}